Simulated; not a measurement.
{"material": "amorphous SiO₂/largely crystalline HfO₂ with an oxide layer of Sc, at 10.9×10¹⁴ cations/cm²", "family": "thinner and thicker dipole layers between amorphous silica and largely crystalline hafnia", "design": {"dopant": "Sc", "codopant": null, "share": 50, "cations": 12}, "added_cations_1e14_per_cm2": {"Sc": 10.88}, "method": "Learned potentials made this structure. NEP89 quenched the two films, and PET-MAD relaxed them, and then, with every mass set to 25 u, melted the middle of the stack at 5000 K, held it at 3200 K for 4.5 ps, cooled it to 1400 K in 9 ps and then to 100 K, and relaxed it. r²SCAN at 500 eV (PAW, Γ point, dipole correction) then relaxed it for up to 12 steps, towards 0.12 eV/Å. Atoms tagged 0 stayed where the potentials put them, and those tagged 2 moved as one body. The undoped stacks' and crystalline oxides' values were calculated beforehand in the DFT code, with the same PAW files. A threshold shift is the vacuum step of a blank, which is the same stack with a layer of HfO₂, less this stack's. The blank's layer has as many cations as this one. What HSE06 adds to the blank is taken from a blank with eight. No cell was tested for whether bonds still join the silica to the hafnia.", "check_against_measurements": "At this dose the method failed its check. With La, Al and Y, mean shifts from the blank were 0.37 V off, where predicting no shift gives 0.29, though the three came out in the measured order. From the stack with no layer, which wasn't the check's zero, they were 0.20 V off. The measured values were interpolated or scaled from other doses, and the other elements and quantities are unchecked at this one. Measured with Sc alone, in other stacks: −0.05 V for a whole film of its oxide, with fixed charge taken out (Adachi et al., ECS Transactions 11(4), 157, 2007).", "limits": "There is no silicon channel, gate metal or fixed charge, and the layer was put at the interface by hand. The potentials have no explicit long-range electrostatics. PET-MAD's energies favour large dipoles more than r²SCAN's do, so it probably exaggerates differences between layers. The slab's free faces can set its gap. The melt's height is fixed by an assumed volume for each oxide, which the added thickness mostly repeats.", "note": "This is one small glass. Its step scatters from glass to glass by 0.6 to 1.2 V, depending on the layer, so only the mean of many is a prediction. A state's shares are as the DFT code divides it among the atoms, and another division would give other shares.", "zero_of_the_shifts": "The blank only adds HfO₂ to HfO₂, which should shift nothing, yet its vacuum step lies 0.41 ± 0.05 V from that of the stack with no layer, for an unknown cause. So the zero of these shifts is unsure by about that much, and those from the blank were mostly more negative than the measured ones. This layer's mean shift is negative from the blank and positive from the stack with no layer, so the calculation doesn't show which way it moves a threshold.", "threshold_shift_of_all_cells_V": {"mean": -0.152, "standard_error": 0.078, "cells": 127, "mean_from_the_stack_with_no_layer": 0.263}, "r2SCAN": {"vacuum_step_hafnia_less_silica_eV": -2.841, "slab_gap_eV": 3.359, "highest_filled_state_shares": {"Si": 0.04, "O": 0.95, "Hf": 0.0, "Sc": 0.02}, "lowest_empty_state_shares": {"Si": 0.0, "O": 0.37, "Hf": 0.51, "Sc": 0.12}, "threshold_shift_V": 2.136, "largest_force_left_eV_per_angstrom": 0.676, "dopants": {"Sc": {"effective_coordination_number": 4.53, "oxygen_bond_angstrom": 2.057, "share_of_its_oxygens_on_Si": 0.51, "share_of_its_oxygens_on_Hf": 0.56}}, "Si_O_Si_bridges": 37, "oxygens_on_one_Si": 22, "O_O_bonds": 0}, "structure_from_the_learned_potentials": {"cell_angstrom": [10.5, 10.5, 30.0], "elements": "Si Si O O Si O Si O O O O O Si O O O Si O O O O Si O O Si O O O O O Si O O O O O O Si O O Si O O O Si O O O O O O Si O Si O O O Si O Si Si O Si Si Si Si Si O Si O Si O O O O Hf O Hf O O Hf O O Hf Hf Hf O Hf Hf O Hf O O O O O O O O Hf Hf O O O Hf Hf O Hf O O O O O Hf O O Hf Hf O O O Hf O O O O O Hf O O O Hf Hf O O O O Hf Hf Hf O O O O Sc O O Sc O O Sc Sc O O O O Sc O Sc O O O O Sc O Sc Sc Sc O Sc Sc O O O", "tags": "111011001010100101001111001110011000111011100111001000000111101000000110222122221111121121111222212122212212221121122211112111211122212211212121111111111111111111111111111111", "positions_angstrom": [[9.998, 7.518, 11.767], [8.456, 5.099, 12.93], [9.396, 7.563, 10.244], [8.092, 8.083, 7.903], [0.308, 3.132, 9.163], [9.99, 8.891, 12.576], [3.524, 4.917, 7.928], [3.116, 3.634, 6.984], [4.85, 0.455, 13.591], [4.098, 6.416, 5.436], [2.777, 2.099, 13.402], [0.769, 2.7, 6.007], [0.244, 0.691, 10.865], [2.774, 8.664, 6.406], [2.64, 6.227, 7.569], [7.545, 1.636, 9.924], [5.498, 5.743, 6.069], [0.658, 4.633, 9.549], [1.29, 6.825, 5.481], [4.812, 10.078, 6.0], [1.391, 10.464, 10.002], [4.825, 3.488, 10.165], [8.879, 6.68, 12.72], [3.125, 8.568, 10.57], [6.309, 0.128, 6.195], [5.06, 5.32, 7.575], [4.965, 8.32, 12.88], [1.579, 7.816, 14.368], [3.545, 4.444, 9.501], [6.863, 2.955, 7.638], [2.055, 2.389, 6.963], [5.081, 2.145, 9.277], [0.996, 6.952, 11.681], [10.346, 6.828, 7.822], [1.585, 2.335, 8.522], [8.13, 5.674, 8.916], [2.548, 9.897, 13.217], [7.914, 0.523, 11.052], [3.479, 5.98, 12.085], [6.619, 6.899, 6.012], [3.423, 0.727, 12.778], [0.045, 2.296, 10.539], [6.697, 6.682, 10.952], [3.594, 10.123, 8.435], [2.75, 7.057, 6.175], [8.219, 4.569, 11.431], [6.147, 4.335, 9.904], [6.93, 9.761, 11.073], [6.418, 1.572, 5.435], [9.166, 7.465, 5.581], [1.53, 10.495, 16.355], [3.431, 10.082, 6.829], [10.021, 4.987, 6.07], [7.791, 7.989, 6.295], [2.642, 0.963, 6.465], [6.151, 4.342, 5.461], [6.517, 0.387, 7.78], [1.986, 6.73, 15.466], [9.359, 10.483, 10.525], [2.989, 10.06, 9.998], [6.974, 4.247, 15.352], [9.66, 3.036, 7.99], [7.291, 5.356, 10.292], [9.029, 7.041, 8.742], [10.364, 6.546, 6.211], [6.956, 3.012, 6.005], [6.589, 1.735, 8.665], [8.534, 3.008, 5.608], [9.867, 3.431, 6.416], [7.491, 7.129, 19.646], [5.282, 9.421, 14.044], [7.341, 9.453, 5.742], [5.985, 7.356, 24.559], [8.377, 9.104, 22.551], [3.177, 0.355, 24.506], [6.293, 2.594, 20.516], [5.656, 2.105, 22.748], [9.794, 0.352, 23.037], [5.984, 0.356, 24.559], [3.128, 9.106, 22.549], [4.489, 6.261, 16.702], [6.528, 9.879, 19.934], [2.481, 3.165, 17.562], [3.695, 9.159, 20.293], [8.072, 6.843, 17.54], [7.129, 9.104, 24.136], [9.772, 7.373, 20.953], [9.628, 1.755, 19.717], [4.543, 7.355, 23.032], [4.29, 9.421, 18.428], [8.144, 9.013, 20.398], [9.677, 5.906, 18.727], [10.207, 3.405, 17.656], [5.656, 5.604, 22.747], [3.127, 2.106, 22.55], [0.735, 0.352, 24.562], [3.127, 5.608, 22.55], [5.458, 4.398, 15.987], [8.425, 3.856, 24.511], [3.533, 5.473, 20.263], [1.88, 5.602, 24.137], [5.984, 3.856, 24.56], [0.405, 9.104, 22.749], [2.727, 7.445, 16.791], [7.13, 5.604, 24.137], [1.88, 2.103, 24.137], [9.324, 8.758, 18.688], [7.129, 2.104, 24.137], [0.735, 3.853, 24.565], [3.176, 3.855, 24.505], [4.585, 8.884, 15.388], [4.294, 7.308, 20.859], [8.377, 2.106, 22.552], [10.009, 4.293, 15.83], [8.088, 5.057, 16.349], [3.177, 7.356, 24.508], [9.793, 7.353, 23.037], [4.544, 3.856, 23.033], [9.488, 0.126, 14.984], [4.168, 0.499, 20.94], [5.017, 2.19, 19.032], [8.505, 5.543, 20.434], [0.405, 5.603, 22.75], [1.782, 6.189, 19.386], [7.106, 5.033, 13.905], [4.242, 5.247, 18.373], [0.404, 2.103, 22.752], [9.076, 9.883, 16.777], [9.768, 3.816, 20.6], [3.251, 5.717, 15.044], [0.737, 7.353, 24.562], [1.882, 9.102, 24.136], [9.793, 3.853, 23.038], [6.217, 7.069, 16.987], [8.426, 7.355, 24.511], [8.426, 0.354, 24.509], [1.203, 1.883, 19.415], [0.465, 7.676, 19.386], [4.544, 0.356, 23.034], [1.065, 1.788, 17.12], [5.655, 9.106, 22.746], [7.005, 4.351, 20.209], [8.377, 5.607, 22.552], [9.882, 0.847, 17.934], [3.361, 9.71, 16.645], [9.6, 4.267, 13.765], [6.907, 9.466, 14.043], [3.511, 4.315, 13.102], [0.499, 0.831, 12.484], [4.558, 3.76, 20.973], [0.806, 4.334, 19.11], [4.367, 2.934, 17.247], [0.622, 2.696, 15.3], [8.017, 1.259, 12.498], [1.65, 4.196, 12.38], [7.66, 1.789, 19.374], [0.61, 9.728, 13.914], [0.752, 5.771, 15.971], [0.761, 2.686, 13.191], [4.417, 1.03, 16.787], [4.497, 3.35, 11.711], [7.48, 2.732, 15.275], [9.488, 0.161, 20.866], [5.854, 0.318, 18.213], [2.153, 4.019, 20.518], [2.983, 2.226, 20.419], [7.671, 0.861, 14.325], [6.879, 8.183, 12.135], [7.253, 10.439, 16.871], [1.922, 5.404, 10.835], [2.968, 7.887, 12.394], [3.601, 0.61, 11.143], [1.798, 9.022, 19.822], [9.023, 7.93, 16.291]]}, "structure_after_r2SCAN": {"cell_angstrom": [10.5, 10.5, 30.0], "elements": "Si Si O O Si O Si O O O O O Si O O O Si O O O O Si O O Si O O O O O Si O O O O O O Si O O Si O O O Si O O O O O O Si O Si O O O Si O Si Si O Si Si Si Si Si O Si O Si O O O O Hf O Hf O O Hf O O Hf Hf Hf O Hf Hf O Hf O O O O O O O O Hf Hf O O O Hf Hf O Hf O O O O O Hf O O Hf Hf O O O Hf O O O O O Hf O O O Hf Hf O O O O Hf Hf Hf O O O O Sc O O Sc O O Sc Sc O O O O Sc O Sc O O O O Sc O Sc Sc Sc O Sc Sc O O O", "tags": "111011001010100101001111001110011000111011100111001000000111101000000110222122221111121121111222212122212212221121122211112111211122212211212121111111111111111111111111111111", "positions_angstrom": [[10.114, 7.278, 11.696], [8.674, 4.643, 12.666], [9.39, 7.507, 10.249], [8.092, 8.083, 7.903], [0.292, 3.084, 9.174], [9.678, 8.56, 12.562], [3.524, 4.917, 7.928], [3.116, 3.634, 6.984], [5.026, 0.175, 13.667], [4.098, 6.416, 5.436], [2.961, 1.93, 13.406], [0.769, 2.7, 6.007], [0.316, 0.536, 10.735], [2.774, 8.664, 6.406], [2.64, 6.227, 7.569], [7.657, 1.659, 9.824], [5.498, 5.743, 6.069], [0.593, 4.576, 9.618], [1.29, 6.825, 5.481], [4.812, 10.078, 6.0], [1.472, 10.348, 9.884], [4.835, 3.469, 10.139], [9.536, 6.011, 12.578], [3.232, 8.444, 10.457], [6.309, 0.128, 6.195], [5.06, 5.32, 7.575], [5.118, 8.171, 12.568], [1.527, 7.584, 14.09], [3.526, 4.394, 9.491], [6.863, 2.955, 7.638], [2.055, 2.389, 6.963], [5.099, 2.107, 9.295], [1.176, 7.045, 11.455], [10.346, 6.828, 7.822], [1.585, 2.335, 8.522], [8.13, 5.674, 8.916], [2.725, 9.718, 13.47], [7.97, 0.465, 10.869], [3.55, 5.84, 11.984], [6.619, 6.899, 6.012], [3.556, 0.519, 12.862], [0.137, 2.175, 10.56], [7.032, 6.438, 11.23], [3.594, 10.123, 8.435], [2.75, 7.057, 6.175], [8.338, 4.178, 11.17], [6.086, 4.398, 9.858], [6.946, 9.74, 10.813], [6.418, 1.572, 5.435], [9.166, 7.465, 5.581], [1.201, 9.985, 15.837], [3.431, 10.082, 6.829], [10.021, 4.987, 6.07], [7.791, 7.989, 6.295], [2.642, 0.963, 6.465], [6.151, 4.342, 5.461], [6.517, 0.387, 7.78], [1.88, 6.479, 15.179], [9.416, 10.381, 10.376], [3.062, 9.946, 9.971], [6.956, 4.078, 14.993], [9.66, 3.036, 7.99], [7.384, 5.201, 10.274], [9.029, 7.041, 8.742], [10.364, 6.546, 6.211], [6.956, 3.012, 6.005], [6.589, 1.735, 8.665], [8.534, 3.008, 5.608], [9.867, 3.431, 6.416], [7.701, 6.914, 19.085], [5.424, 9.046, 13.868], [7.341, 9.453, 5.742], [6.213, 7.104, 23.901], [8.606, 8.853, 21.894], [3.406, 0.103, 23.849], [6.518, 2.382, 19.787], [5.884, 1.854, 22.09], [10.023, 0.1, 22.379], [6.213, 0.104, 23.902], [3.356, 8.854, 21.892], [4.599, 6.338, 16.213], [6.78, 9.717, 19.158], [2.49, 3.26, 17.209], [3.769, 8.888, 19.663], [8.297, 6.662, 16.946], [7.357, 8.853, 23.479], [10.024, 7.148, 20.289], [9.892, 1.589, 19.166], [4.771, 7.104, 22.375], [4.28, 9.061, 17.751], [8.354, 8.803, 19.766], [9.896, 5.67, 18.091], [10.352, 3.004, 17.379], [5.884, 5.353, 22.089], [3.355, 1.855, 21.892], [0.964, 0.1, 23.905], [3.355, 5.357, 21.892], [5.405, 4.425, 15.448], [8.654, 3.604, 23.853], [3.734, 5.245, 19.688], [2.109, 5.351, 23.48], [6.213, 3.605, 23.903], [0.634, 8.852, 22.092], [2.488, 7.283, 16.516], [7.358, 5.353, 23.48], [2.109, 1.851, 23.48], [9.463, 8.514, 18.07], [7.358, 1.852, 23.48], [0.963, 3.602, 23.908], [3.404, 3.603, 23.848], [4.666, 8.331, 15.13], [4.492, 7.092, 20.236], [8.605, 1.854, 21.895], [10.071, 3.858, 15.581], [8.164, 4.731, 15.988], [3.405, 7.104, 23.851], [10.021, 7.101, 22.38], [4.772, 3.604, 22.375], [9.381, 0.093, 14.584], [4.418, 0.217, 20.227], [5.251, 1.995, 18.241], [8.734, 5.314, 19.797], [0.633, 5.351, 22.093], [1.983, 5.999, 18.953], [7.294, 4.781, 13.563], [4.395, 5.163, 17.809], [0.633, 1.852, 22.095], [9.04, 9.79, 16.31], [10.017, 3.62, 20.077], [3.218, 5.589, 14.79], [0.965, 7.101, 23.904], [2.11, 8.85, 23.479], [10.021, 3.601, 22.38], [6.44, 6.855, 16.498], [8.654, 7.104, 23.854], [8.655, 0.102, 23.852], [1.512, 1.446, 18.892], [0.683, 7.462, 18.659], [4.773, 0.105, 22.377], [1.411, 1.389, 16.751], [5.884, 8.854, 22.089], [7.212, 4.15, 19.562], [8.605, 5.355, 21.895], [10.085, 0.572, 17.448], [3.078, 9.372, 15.921], [9.606, 3.6, 13.558], [7.033, 9.142, 13.868], [3.592, 4.202, 13.046], [0.661, 0.5, 12.337], [4.775, 3.502, 20.309], [1.096, 4.171, 18.51], [4.284, 2.904, 16.676], [0.813, 2.366, 15.054], [8.034, 1.14, 12.33], [1.723, 4.057, 12.344], [7.972, 1.67, 18.788], [0.5, 9.496, 13.774], [0.701, 5.437, 15.618], [0.888, 2.428, 12.977], [3.488, 0.888, 16.489], [4.579, 3.236, 11.681], [7.098, 2.488, 15.06], [9.68, -0.081, 20.25], [5.725, -0.007, 17.626], [2.358, 3.749, 19.949], [3.214, 1.973, 19.792], [7.453, 0.711, 14.082], [7.189, 8.22, 11.939], [7.154, 10.377, 16.304], [1.958, 5.31, 10.802], [3.104, 7.744, 12.257], [3.644, 0.397, 11.232], [1.877, 8.85, 19.262], [9.128, 7.852, 15.697]]}, "run_times": ["melt and quench of 2 cells with the learned potential PET-MAD, 64 runs (174 atoms): 2,165 to 7,647 s each on 4 vCPUs (AMD EPYC, Intel Xeon).", "r²SCAN relaxation, 128 runs (174 atoms): 92 to 1,336 s each on 16 vCPUs (AMD EPYC, Intel Xeon).", "HSE06 single point, 4 runs (174 atoms): 486 to 856 s each on 16 vCPUs (AMD EPYC, Intel Xeon)."]}